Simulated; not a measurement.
{"formula": "Li2SrTa2O7", "space_group": "I4/mmm", "property": "band gap", "method": {"name": "HSE06, without phonons or spin–orbit coupling, but for the values that name the coupling", "program": "dft", "known_error": "In our tests on 25 oxides of early transition metals to which it gave 2 to 4 eV, HSE06 missed the measured gap, mostly an edge of absorption, by 0.4 eV on average, and was usually too wide."}, "notes": ["The change that spin–orbit coupling makes to the gap is from HSE06 made self-consistent with it.", "Coordinates of k are in the reciprocal axes of the conventional cell."], "structure": {"cell": {"a": 3.948, "c": 18.17}, "sites": [["Li", "4d", 0, 0.5, 0.25], ["Sr", "2a", 0, 0, 0], ["Ta", "4e", 0, 0, 0.3846], ["O", "2b", 0, 0, 0.5], ["O", "4e", 0, 0, 0.2816], ["O", "8g", 0, 0.5, 0.1047]], "relaxed_in": "r²SCAN", "starting_structure": "a calculated one from the Materials Project"}, "values": {"band_gap_eV": 3.69, "gap_type": "indirect", "valence_top_at": "zone-boundary point k = (0.5, 0.5, 0)", "conduction_bottom_at": "Γ", "least_direct_gap_eV": 4.16, "least_direct_gap_at": "Γ", "band_gap_with_spin_orbit_eV": 3.68, "least_direct_gap_with_spin_orbit_eV": 4.09}, "measured": ["Measured: band gap 3.9 eV (powder, diffuse reflectance).", "Measured on SrLi2Ta2O7 (Cmcm): optical gap 3.9 eV (roughly, at an unstated temperature, by diffuse reflectance, on a powder)."], "ground_state": {"method": "r²SCAN", "program": "dft", "energy_above_hull_meV_per_atom": 0, "band_gap_eV": 2.71, "band_gap_with_spin_orbit_eV": 2.69, "magnetic_order": "none"}, "run_times": {"this_property": ["HSE06 single point with band energies, 2 runs (12 atoms): 9 s (25 k-points, bands at 1 k-point) and 16 s (64 k-points, bands at 2 k-points) on 16 vCPUs.", "HSE06+SOC single point with band energies (12 atoms, 25 k-points, bands at 1 k-point): 63 s on 16 vCPUs (Intel Xeon).", "Together these used 23 vCPU-minutes."]}}